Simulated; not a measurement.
{"guest": "Sc", "face": "Nb(110)", "about": "Sc in place of Nb, from the face inwards. That bears on whether it gathers at the face of a growing film of Nb, or is buried in it.", "method": "Plane-wave PAW DFT in VASP 6.6.1, with its usual datasets at 450 eV. rev-vdW-DF2 made the structures, from the proposals of the learned potential PET-MAD. RPBE, BEEF-vdW and r²SCAN+rVV10 are single points on those, with all lengths scaled to each one's own lattice. The face is an ideal one, in a small cell with no other defect, and energies are electronic unless they say otherwise. The slab is Nb48, 11.6 Å thick with its lowest 16 atoms held, in a cell of 0.61 nm² by 25.1 Å. Its k-mesh is 3×3 for structures and 4×4 shifted for energies, which are extrapolated from a Gaussian smearing of 0.2 eV, and have a dipole correction. The slab's runs have no spin, and each state was tested for a magnet from one start in rev-vdW-DF2. Against rev-vdW-DF2's, lengths are +1.2% in RPBE, +0.8% in BEEF-vdW, +0.1% in r²SCAN+rVV10. The guest is counted from solid Sc, and the atom that it replaces from solid Nb.", "search": "One Nb atom was replaced in each of 3 of its planes. At each site, PET-MAD relaxed 32 starts up to 1.5 Å off the site, and DFT the lowest one or two that stayed within 2.4 Å of it and left the other atoms on theirs. Any structure in which whole planes of the film had slid was set aside, even if lower, since these values are for the unfaulted film. The guest may be lower between the atoms, on top of the face, or where a neighbour has filled the site, none of which is sought here, and nor is any barrier.", "known_errors": ["Our check against measurements, mostly quoted ones, had only lone atoms in pure metals, with no halogen and only two on a lattice site. It added the interstitials' zero-point energies. For the deepest H's energy against the enthalpy of solution in the bulk, in 14 cases (H), rev-vdW-DF2 was off by a mean 0.11 eV (24% of their mean size), and by 21% in the changes between them, which met our mark. The first figure is 42% in RPBE, 52% in BEEF-vdW and 23% in r²SCAN+rVV10. For the face's state against the deepest, beside the enthalpy of segregation, in 15 cases (C, S, Si and H), rev-vdW-DF2 was off by a mean 0.29 eV (23% of their mean size), and by 56% in the changes between them, which missed our mark. The first figure is 25% in RPBE, 25% in BEEF-vdW and 30% in r²SCAN+rVV10. Those on a lattice site were off by 0.70 eV (50%) and 0.75 eV (79%), against measurements that we had marked beforehand as weak.", "In random samples, the differences between a case's states and tops moved by a mean 0.01 eV (1% of their mean size) and at most 0.10 eV, in 174 cases, with two more k-points each way in rev-vdW-DF2. Lone atoms' formation energies then moved by a mean 0.01 eV (1% of their mean size) and at most 0.14 eV, in 171 cases. The Bader charges' grid wasn't tested.", "Our DFT code, a second code with its own datasets, differed on the energies between states and tops by a mean 0.02 eV (1% of their mean size) and at most 0.14 eV, in 122 cases, and in r²SCAN+rVV10 by a mean 0.02 eV (1% of their mean size) and at most 0.15 eV, in 122 cases. It didn't repeat the formation energies.", "On lattice sites, a larger slab moved those differences in rev-vdW-DF2 by a mean 0.11 eV (13% of their mean size) and at most 0.53 eV, in 18 cases, and the formation energies by a mean 0.09 eV (5% of their mean size) and at most 0.59 eV, in 20 cases.", "Between the atoms, a larger slab moved those differences in rev-vdW-DF2 by a mean 0.08 eV (4% of their mean size) and at most 0.37 eV, in 9 cases, and the formation energies by a mean 0.05 eV (4% of their mean size) and at most 0.20 eV, in 9 cases.", "With three times the starts, on the same potential, 1 of 119 states and 1 of 15 tops were new or over 0.05 eV lower."], "sites": [{"site_under_the_outermost_atoms_Å": 0.0, "the_guest_lies": "in the site", "formation_energy_eV": {"rev-vdW-DF2": -0.35, "RPBE": -0.27, "BEEF-vdW": -0.33, "r²SCAN+rVV10": -0.34, "range": "0.08 eV, 25% of their mean size", "signs": "agree"}, "energy_over_that_at_4.6_Å_eV": {"rev-vdW-DF2": -0.95, "RPBE": -0.92, "BEEF-vdW": -0.93, "r²SCAN+rVV10": -1.01, "range": "0.09 eV, 9% of their mean size", "signs": "agree"}, "in_rev-vdW-DF2": {"move_off_the_site_Å": 0.33, "height_over_the_clean_face's_outermost_atoms_Å": 0.33, "nearest_neighbours_Å": {"Nb": [2.99, 2.99, 2.99, 2.99, 3.03, 3.03, 3.29, 3.29, 3.44, 3.44]}, "bader_charge_e": 1.02, "largest_move_of_a_film_atom_Å": 0.13, "it_and_its_neighbours_Å": "Sc 0.00 0.00 0.33; Nb 2.79 1.00 -0.03; Nb -0.01 -2.97 -0.03; Nb -2.80 -1.00 -0.03; Nb 0.01 2.97 -0.03; Nb 1.34 -0.95 -2.21; Nb -1.35 0.95 -2.21; Nb 2.67 -1.89 -0.02; Nb -2.67 1.89 -0.02; Nb -1.34 -1.89 -2.22; Nb 1.34 1.89 -2.22"}}, {"site_under_the_outermost_atoms_Å": 2.2, "the_guest_lies": "in the site", "formation_energy_eV": {"rev-vdW-DF2": 0.64, "RPBE": 0.72, "BEEF-vdW": 0.64, "r²SCAN+rVV10": 0.71, "range": "0.08 eV, 12% of their mean size", "signs": "agree"}, "energy_over_that_at_4.6_Å_eV": {"rev-vdW-DF2": 0.04, "RPBE": 0.06, "BEEF-vdW": 0.05, "r²SCAN+rVV10": 0.05, "range": "0.02 eV, of values near zero", "signs": "agree"}, "in_rev-vdW-DF2": {"move_off_the_site_Å": 0.02, "height_over_the_clean_face's_outermost_atoms_Å": -2.22, "nearest_neighbours_Å": {"Nb": [2.88, 2.88, 2.88, 2.88, 2.89, 2.89, 2.94, 2.94, 3.17, 3.18, 3.26, 3.26, 3.27, 3.27]}, "bader_charge_e": 1.14, "largest_move_of_a_film_atom_Å": 0.13, "it_and_its_neighbours_Å": "Sc 0.00 0.00 -2.22; Nb 2.72 0.96 -2.22; Nb 0.00 2.88 -2.22; Nb 0.00 -2.88 -2.22; Nb -2.72 -0.96 -2.22; Nb -1.41 1.00 0.09; Nb 1.41 -1.00 0.09; Nb 1.37 -0.97 -4.63; Nb -1.37 0.97 -4.63; Nb 1.31 1.85 0.00; Nb -1.31 -1.86 0.00; Nb 2.66 -1.88 -2.22; Nb -2.67 1.88 -2.22; Nb -1.33 -1.87 -4.56; Nb 1.32 1.88 -4.56"}}, {"site_under_the_outermost_atoms_Å": 4.6, "the_guest_lies": "in the site", "formation_energy_eV": {"rev-vdW-DF2": 0.6, "RPBE": 0.66, "BEEF-vdW": 0.6, "r²SCAN+rVV10": 0.67, "range": "0.07 eV, 11% of their mean size", "signs": "agree"}, "in_rev-vdW-DF2": {"move_off_the_site_Å": 0.04, "height_over_the_clean_face's_outermost_atoms_Å": -4.54, "nearest_neighbours_Å": {"Nb": [2.91, 2.91, 2.91, 2.91, 2.92, 2.92, 2.93, 2.93, 3.25, 3.25, 3.28, 3.29, 3.3, 3.3]}, "bader_charge_e": 1.13, "largest_move_of_a_film_atom_Å": 0.1, "it_and_its_neighbours_Å": "Sc 0.00 0.00 -4.54; Nb 2.74 0.98 -4.54; Nb 0.01 2.91 -4.54; Nb -0.01 -2.91 -4.54; Nb -2.74 -0.98 -4.54; Nb -1.36 0.96 -2.15; Nb 1.37 -0.97 -2.15; Nb 1.36 -0.96 -6.94; Nb -1.37 0.97 -6.94; Nb 2.65 -1.88 -4.55; Nb -2.65 1.88 -4.55; Nb 1.34 1.89 -2.21; Nb -1.33 -1.89 -2.21; Nb -1.34 -1.89 -6.89; Nb 1.33 1.89 -6.89"}}], "run_times": ["rev-vdW-DF2 single points on a crystal at several volumes in VASP, 2 runs (1 to 2 atoms): 382 to 442 s each on 16 vCPUs (AMD EPYC).", "RPBE single points on a crystal at several volumes in VASP, 2 runs (1 to 2 atoms): 25 to 56 s each on 16 vCPUs (AMD EPYC, Intel Xeon).", "BEEF-vdW single points on a crystal at several volumes in VASP, 2 runs (1 to 2 atoms): 380 to 589 s each on 16 vCPUs (AMD EPYC).", "r²SCAN+rVV10 single points on a crystal at several volumes in VASP, 2 runs (1 to 2 atoms): 96 to 231 s each on 16 vCPUs (AMD EPYC).", "a search with the learned potential PET-MAD, 4 runs (48 atoms): 30 to 98 s each on 16 vCPUs (AMD EPYC, Intel Xeon).", "rev-vdW-DF2 relaxation of a slab in VASP, with the learned potential PET-MAD choosing the steps, 5 runs (48 atoms): 1,000 to 4,250 s each on 16 vCPUs (AMD EPYC).", "rev-vdW-DF2 single point on a slab in VASP, with Bader's charges by critic2, 4 runs (48 atoms): 1,199 to 3,301 s each on 16 vCPUs (AMD EPYC, Intel Xeon).", "RPBE, BEEF-vdW and r²SCAN+rVV10 single points on a slab in VASP, 4 runs (48 atoms): 4,356 to 5,832 s each on 16 vCPUs (AMD EPYC, Intel Xeon).", "rev-vdW-DF2 test for spin in VASP, 4 runs (48 atoms): 1,740 to 6,747 s each on 16 vCPUs (AMD EPYC, Intel Xeon)."]}